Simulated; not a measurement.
{"formula": "Hf3Co2Rh", "space_group": "P4/mmm", "property": "relaxed structure and formation energy", "method": {"name": "r²SCAN", "program": "dft", "known_error": "On magnetic metals in our tests, it missed measured formation enthalpies by 0.08 eV per atom and volumes by 2% on average. Its competing phases and elements may have used any of our builds. Put on one zero, their energies agreed within 0.13 meV per atom in nine of ten, but about one magnetic run in fifty ended in another state."}, "notes": ["A learned potential took the relaxation's first steps, and DFT finished it. No distortion of lower symmetry was looked for, except any that an order of spins or orbitals brings, so the crystal may be unstable against one.", "The values with spin–orbit coupling rest on a further run, with no atom moved and the spins started along c. All the others leave it out.", "The hull is built from a list of measured and predicted phases of these elements, in the same method. Most of those were relaxed by a learned potential and then loosely by DFT, which in a few left the potential's cell as it was.", "In our tests the cohesive energies of 22 transition metals missed by 0.4 eV per atom on average, and a compound carries its elements' errors in proportion.", "The states at the Fermi level are averaged over about 0.1 eV.", "A label such as Hf1 counts that element's sites, in the structure's order.", "The formation energy is relative to hcp Hf, ferromagnetic fcc Co (lower in r²SCAN than its usual form) and fcc Rh.", "Our list of phases has no other structure of this formula, so none was compared.", "r²SCAN puts the magnetic metals Cr, Fe and Co too low in energy beside many of their compounds, so one that has been made can seem unstable, most of all where that element is among its competing phases. In our tests, the formation energies of CoSb, Co₂P, Zr₂Co, HfCo₂, FeGe, FeSi and Cr₃Si lay about 0.1 to 0.2 eV per atom above measured ones, but those of Pt's alloys with Cr or Fe (CrPt₃, FePt, FePt₃ and Fe₃Pt) lay about as far below.", "r²SCAN can give a metal moments that are too large, or that the real one lacks, and can choose the wrong order."], "values": {"formation_energy_eV_per_atom": -0.572, "energy_above_hull_meV_per_atom": 18, "cohesive_energy_eV_per_atom": 6.24, "band_gap_eV": 0.0, "states_at_fermi_level_per_eV_per_atom": 0.52, "unenhanced_sommerfeld_coefficient_mJ_per_K2_per_mol_of_atoms": 1.24, "density_g_per_cm3": 12.78, "volume_Å3_per_atom": 16.38, "magnetic_order": "ferromagnetic", "kind_of_order_is_decided_in_this_method": true, "net_moment_μB_per_formula_unit": 2.51, "formation_energy_with_spin_orbit_eV_per_atom": -0.58, "band_gap_with_spin_orbit_eV": 0.0, "states_at_fermi_level_with_spin_orbit_per_eV_per_atom": 0.54, "dimensions_of_bonding": 3, "is_polar": false, "nearest_neighbours_Å": {"Hf–Co": 2.74, "Hf–Rh": 2.8}, "neighbours": {"Hf1": "8 Co at 2.77 Å and 6 Hf (2 at 3.13 and 4 at 3.21 Å)", "Hf2": "4 Co at 2.74 Å, 4 Rh at 2.80 Å and 6 Hf (1 at 3.13, 4 at 3.21 and 1 at 3.29 Å)", "Co": "8 Hf (4 at 2.74 and 4 at 2.77 Å), 1 Rh at 3.18 Å and 5 Co (1 at 3.19 and 4 at 3.21 Å)", "Rh": "8 Hf at 2.80 Å, 2 Co at 3.18 Å and 4 Rh at 3.21 Å"}, "lowest_mixture_of_other_formulas": [{"formula": "HfCo", "space_group": "Pm-3m", "share_of_atoms": 0.667, "formation_energy_eV_per_atom": -0.412, "structure_is_from": "the Materials Project"}, {"formula": "HfRh", "space_group": "Cmcm", "share_of_atoms": 0.333, "formation_energy_eV_per_atom": -0.946, "structure_is_by_analogy": true}], "energy_above_that_mixture_meV_per_atom": 18}, "structure": {"cell": {"a": 3.209, "c": 9.545}, "sites": [["Hf", "1a", 0, 0, 0], ["Hf", "2g", 0, 0, 0.3278], ["Co", "2h", 0.5, 0.5, 0.167], ["Rh", "1d", 0.5, 0.5, 0.5]], "relaxed_in": "r²SCAN", "before_relaxation": {"source": "a calculated one from the Alexandria database", "space_group": "P4/mmm", "cell": {"a": 3.16, "c": 9.74}, "sites": [["Hf", "1a", 0, 0, 0], ["Hf", "2g", 0, 0, 0.3236], ["Co", "2h", 0.5, 0.5, 0.1639], ["Rh", "1d", 0.5, 0.5, 0.5]]}}, "run_times": {"relaxation_and_ground_state": ["The learned potential PET-OMat, first guess at the structure, which DFT may not use (6 atoms): 9 s on 4 vCPUs (AMD EPYC).", "r²SCAN single point, 15 runs: from 9 s (6 atoms, 100 k-points, spin-polarised) to 47 s (12 atoms, 242 k-points, spin-polarised, light settings) on 4 vCPUs (AMD EPYC), summing to 5.9 min.", "r²SCAN single point, 7 runs (spin-polarised): from 11 s (12 atoms, 256 k-points, light settings) to 93 s (24 atoms, 256 k-points) on 16 vCPUs (AMD EPYC), summing to 3.8 min.", "r²SCAN relaxation, 7 runs (spin-polarised): from 11 s (6 atoms, 392 k-points, 6 steps) to 83 s (24 atoms, 96 k-points, 5 steps) on 16 vCPUs (AMD EPYC), summing to 3.3 min.", "r²SCAN single point with band energies (6 atoms, 1,024 k-points, bands at 211 k-points, spin-polarised): 17 s on 16 vCPUs (AMD EPYC).", "r²SCAN single point with density of states (6 atoms, 243 k-points, 1,944-point k-mesh for the density of states, spin-polarised): 24 s on 4 vCPUs (AMD EPYC).", "r²SCAN+SOC single point with density of states (6 atoms, 243 k-points, 1,944-point k-mesh for the density of states): 33 s on 16 vCPUs (AMD EPYC).", "Together these used 2.6 vCPU-hours."]}}